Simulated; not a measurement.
{"formula": "BaYZn3GaO7", "space_group": "P6_3mc", "property": "dielectric response", "method": {"name": "r²SCAN perturbation theory, at 0 K", "program": "dft", "known_error": "In our tests against measurements, in r²SCAN, electronic permittivities of main-group and closed-shell compounds were typically 4% too high (65 crystals)."}, "notes": ["The indices and the reflectance, at normal incidence, hold well below the gap and above the vibrations, and the polarisability is by Clausius and Mossotti's relation.", "Tensors have x along a and y in the plane of a and b, and a Born tensor is that of the atom at its site's listed position, with a row for each direction of the field. An element's sites are numbered in the structure's order.", "The listed frequencies are harmonic, at Γ and transverse, with each degenerate set given once, and a negative one is imaginary. Stability away from Γ wasn't calculated.", "The remaining notes are on the crystal's structure and ground state.", "The gap in r²SCAN is typically 20 to 30% too narrow, by our tests."], "values": {"static_permittivity": null, "electronic_permittivity": 3.77, "ionic_permittivity": null, "refractive_index": 1.94, "principal_refractive_indices": [1.942, 1.942, 1.943], "birefringence": 0.0, "reflectance_below_the_gap": 0.103, "electronic_polarisability_Å3_per_formula_unit": 20.5, "static_permittivity_tensor": null, "electronic_permittivity_tensor": [[3.77, 0, 0], [0, 3.77, 0], [0, 0, 3.77]], "born_charges_e": [{"site": "Ba", "mean": 2.7, "tensor": [[2.66, 0, 0], [0, 2.66, 0], [0, 0, 2.79]]}, {"site": "Y", "mean": 3.89, "tensor": [[3.86, 0, 0], [0, 3.86, 0], [0, 0, 3.96]]}, {"site": "Zn", "mean": 2.0, "tensor": [[2.01, 0.07, 0.04], [0.07, 2.09, -0.02], [-0.04, 0.02, 1.9]]}, {"site": "Ga", "mean": 2.71, "tensor": [[2.64, 0, 0], [0, 2.64, 0], [0, 0, 2.85]]}, {"site": "O1", "mean": -2.13, "tensor": [[-2.03, 0, 0], [0, -2.03, 0], [0, 0, -2.33]]}, {"site": "O2", "mean": -2.18, "tensor": [[-2.34, 0.38, 0.08], [0.38, -1.91, -0.04], [0.11, -0.06, -2.29]]}, {"site": "O3", "mean": -2.21, "tensor": [[-2.38, 0.13, 0.32], [0.13, -2.23, -0.19], [0.3, -0.17, -2.03]]}], "infrared_active_frequencies_cm-1": [37, 80, 88, 119, 145, 177, 209, 230, 232, 246, 269, 281, 426, 448, 451, 506, 574, 580, 611, 620, 676], "permittivity_that_each_adds": null, "other_optical_frequencies_cm-1": [-63, 22, 29, 71, 72, 89, 109, 116, 127, 137, 155, 176, 186, 204, 262, 275, 277, 324, 416, 448, 502, 520, 520, 539, 565, 585, 619, 648, 685], "highest_polar_longitudinal_frequency_cm-1": 680}, "structure": {"cell": {"a": 6.336, "c": 10.304}, "sites": [["Ba", "2b", "1/3", "2/3", 0], ["Y", "2b", "1/3", "2/3", 0.3488], ["Zn", "6c", 0.1708, 0.8292, 0.6643], ["Ga", "2a", 0, 0, 0.4137], ["O", "2a", 0, 0, 0.2326], ["O", "6c", 0.1588, 0.8412, 0.4719], ["O", "6c", 0.4929, 0.5071, 0.2144]], "relaxed_in": "r²SCAN", "starting_structure": "a calculated one from the Materials Project"}, "ground_state": {"method": "r²SCAN", "program": "dft", "energy_above_hull_meV_per_atom": 0, "magnetic_order": "none"}, "notes_on_the_results": {"notes": ["The static permittivity is too unsure to count as a result. A vibration at Γ is imaginary, at 63i cm⁻¹, so in r²SCAN the crystal would distort, unless zero-point motion or heat holds it. The ions' response holds only at a minimum. Moving the atoms along the vibration at 63i cm⁻¹ would lower the space group to P31c. As calculated, the static permittivity would be 33.3 in the plane of a and b and 16.0 along c, with a mean of 27.5.", "The lowest optical vibration's kinetic energy is 85% O and 15% Zn, and the highest one's 98% O.", "By site, the lowest vibration's kinetic energy is 80% O2 and 15% Zn."]}, "run_times": {"this_property": ["r²SCAN DFPT Γ-point phonons, permittivity and Born charges with their ground state (26 atoms, 75 k-points, further k-points of its own for the field's response): 2.0 min on 16 vCPUs (AMD EPYC)."]}}